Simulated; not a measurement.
{"formula": "Li5AlO4", "space_group": "Pbca", "property": "point defect", "of": {"defect": "C on O's site", "site": ["O", "8c", 0.0061, 0.5104, 0.7474]}, "method": {"name": "HSE06 supercell at one k-point, with the atoms held where r²SCAN left them after a search in PBEsol, and corrected for its size", "program": "VASP 6.6.1, with our DFT code for the band gap and the permittivities, and pydefect 0.10.1 for the correction"}, "notes": ["The remaining notes are on the crystal's structure and ground state.", "The gap in r²SCAN is typically 20 to 30% too narrow, by our tests."], "caution": "Some of these results are doubtful; see the notes after them.", "structure": {"cell": {"a": 8.909, "b": 9.066, "c": 9.032}, "sites": [["Li", "8c", 0.0992, 0.1445, 0.1269], ["Li", "8c", 0.1026, 0.6589, 0.8816], ["Li", "8c", 0.1315, 0.621, 0.1466], ["Li", "8c", 0.1384, 0.1018, 0.3856], ["Li", "8c", 0.1669, 0.6196, 0.6058], ["Al", "8c", 0.1162, 0.123, 0.8559], ["O", "8c", 0.0005, 0.2425, 0.9632], ["O", "8c", 0.0061, 0.5104, 0.7474], ["O", "8c", 0.2321, 0.243, 0.7519], ["O", "8c", 0.2387, 0.038, 0.9855]], "relaxed_in": "r²SCAN", "starting_structure": "a calculated one from the Materials Project"}, "values": {"host_band_gap_eV": 6.63, "stable_charges": [4, 2, 0, -1, -2], "further_charges_may_be_stable": true, "transition_levels": [{"charges": "+4/+2", "above_valence_band_eV": 1.91, "below_conduction_band_eV": 4.72}, {"charges": "+2/0", "above_valence_band_eV": 2.16, "below_conduction_band_eV": 4.47}, {"charges": "0/-1", "above_valence_band_eV": 4.36, "below_conduction_band_eV": 2.27}, {"charges": "-1/-2", "above_valence_band_eV": 5.67, "below_conduction_band_eV": 0.96}]}, "ground_state": {"method": "r²SCAN", "program": "our DFT code", "energy_above_hull_meV_per_atom": 0, "magnetic_order": "none"}, "notes_on_the_results": {"notes": ["Charges from +4 to −2 were calculated, in a supercell of 80 atoms whose images lie 8.9 Å apart. There, at one mean-value k-point, away from Γ, VASP relaxed 30 defect structures with PBEsol, and then, with r²SCAN, the best at each charge that the defect held. A relaxation stops, often at its first step in the second functional, once it is predicted to gain under 4 meV more in the first or 8 meV in the second, and that gain is counted. One that runs out of steps may have up to 50 meV left. The size correction (after Kumagai and Oba) uses a static permittivity of 6.5 to 7.0 by axis. Of three sites it is on the one that is lowest at a charge of −2, by 0.19 and 0.49 eV in PBEsol. Its other charges were started only there, and on another site its levels may differ. Of the four sites that O has, only three were calculated.", "VASP then ran HSE06 on seven of the defect's structures and on the perfect cell, with the atoms held. Those are the states that were stable in r²SCAN or might become so, and the hybrid hasn't tested any other charge. The valence-band top is the perfect cell's highest level, moved by r²SCAN's step from its k-point to the true top, and the gap of 6.6 eV is HSE06's by our DFT code.", "As the Fermi level rises through the gap, the defect's charge goes from +4 to +2, then 0, then −1, then −2. (+4/+2) lies 1.91 eV above the valence-band top and 4.72 eV below the conduction-band bottom. It takes more than one electron at once (negative U), and there the charge +3 lies 0.80 eV higher. (+2/0) lies 2.16 eV above the valence-band top and 4.47 eV below the conduction-band bottom. It takes more than one electron at once, but there the charge +1 lies 0.08 eV higher, so near that a negative U isn't shown. (0/−1) lies 4.36 eV above the valence-band top and 2.27 eV below the conduction-band bottom. (−1/−2) lies 5.67 eV above the valence-band top and 0.96 eV below the conduction-band bottom.", "Counting from the valence-band top, the study from r²SCAN's energies, in the same gap, has (+4/+2) at 1.70 eV; (+2/+1) at 1.95 eV; (+1/0) at 2.22 eV; (0/−1) at 4.39 eV; (−1/−2) at 5.74 eV.", "At a charge of −2, it has 1 Al at 1.84 Å and 5 Li at 1.96 to 2.10 Å, where O had 1 Al at 1.76 Å and 5 Li at 1.96 to 2.16 Å. At a charge of −1, with one unpaired electron and 69% of the atoms' spin on one C, it has 1 Al at 1.89 Å and 5 Li at 2.01 to 2.16 Å, where O had 1 Al at 1.76 Å and 5 Li at 1.96 to 2.16 Å. At a charge of 0, with two unpaired electrons and 71% of the atoms' spin on one C, it has 1 Al at 1.94 Å and 5 Li at 2.08 to 2.27 Å, where O had 1 Al at 1.76 Å and 5 Li at 1.96 to 2.16 Å. At a charge of +2, with two unpaired electrons and 64% of the atoms' spin on one C, it has 1 O at 1.38 Å and 2 Li at 2.08 to 2.16 Å, where O had 1 Al at 1.76 Å and 5 Li at 1.96 to 2.16 Å (of which 3 Li are now 2.40 to 2.78 Å away and 1 Al is now 2.06 Å away), and lies 1.0 Å off the site, and one O atom has moved 0.9 Å towards the defect's site. At a charge of +4, it has 3 O at 1.43 to 1.51 Å and 1 Li at 2.09 Å, where O had 1 Al at 1.76 Å and 5 Li at 1.96 to 2.16 Å (of which 4 Li are now 2.29 to 3.83 Å away and 1 Al is now 2.07 Å away), and lies 1.6 Å off the site, and one Li atom has moved 1.6 Å away from the defect's site.", "No charge more positive than +4 was calculated, though it may reach one, so a level may be missing. Each charge's spin was chosen at a k-point that splits degenerate levels, and in PBEsol unless another came close there, so a higher one may be the true one. Only the nearest neighbours are listed, so longer bonds may be left out.", "HSE06 often makes so wide a gap too narrow, by a few tenths of an eV or, in the widest, by over 2 eV, so levels may lie further from one edge or both than is given, and one just inside the true gap may be missed."], "on_the_method": {"known_error": "Only two deep acceptors' levels were checked, which were 0.06 and 0.13 eV deeper than measured."}}, "run_times": {"this_property": ["Our DFT code, r²SCAN single point (80 atoms, 3×3×3 k-mesh): 9 s on 16 vCPUs (AMD EPYC).", "Our DFT code, HSE06 single point (80 atoms, 8 k-points): 1.8 min on 32 vCPUs (AMD EPYC).", "Our DFT code, r²SCAN single point with band energies (80 atoms, 36 k-points, bands at 4 k-points): 13 s on 16 vCPUs (AMD EPYC).", "Our DFT code, r²SCAN DFPT Γ-point phonons, permittivity and Born charges with their ground state (80 atoms, 3×3×3 k-mesh, further k-points of its own for the field's response): 3.8 min on 16 vCPUs (AMD EPYC).", "pydefect, finite-size charge corrections, 37 runs: 2 to 4 s each on 4 vCPUs, summing to 82 s.", "Its runs, timed or not, include those on the perfect crystal, and the semilocal search for the defect's structures."]}}